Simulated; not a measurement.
{"formula": "MgRhCuGa", "space_group": "F-43m", "property": "optical response and colour of a metal", "method": {"name": "r²SCAN", "program": "dft", "known_error": "In our tests on 21 metals, its reflectance near 633 nm missed the measured one by 4 percentage points in the median, but by 19 to 28 in copper, TiN and AuAl₂, and in an earlier test by 38 in VN."}, "notes": ["The spectrum is that of independent particles, without local fields or spin–orbit coupling. The free electrons' damping isn't calculated, but taken as 0.1 eV. The transitions between bands are smeared by 0.1 eV, and their lifetimes, which would smooth peaks and dips, are left out.", "A reflectance is a flat surface's at normal incidence, and the colour is that of its mirror reflection in daylight. They and ε are means over polarisations. The film is free-standing and has that mean ε, and the sunlight is AM1.5G. The sphere is far smaller than the wavelength, and a value for a range is a mean over photon energy. The dip is the lowest clear local minimum from 390 to 750 nm, and its place is only rough.", "r²SCAN puts the filled d bands of Cu too high, so any transitions from them begin too low, in a true metal by some tenths of an eV.", "The lowest plasmon is taken as the first energy at which ε₁ rises through zero with an ε₂ under 2, or under 5 if that zero is sharp. The strongest peak of energy loss can lie far higher. Over 8 eV ε₁ often grazes zero, so the plasmon can be many eV wide, and another zero could have counted. Its energy hasn't been tested against measurement."], "structure": {"cell": {"a": 6.055}, "sites": [["Mg", "4a", 0, 0, 0], ["Rh", "4c", 0.25, 0.25, 0.25], ["Cu", "4d", 0.75, 0.75, 0.75], ["Ga", "4b", 0.5, 0.5, 0.5]], "relaxed_in": "r²SCAN", "starting_structure": "a calculated one from the Alexandria database"}, "values": {"unscreened_plasma_energy_of_free_electrons_eV": 7.24, "lowest_plasmon_eV": 15.73, "interband_onset_eV": null, "reflectance_percent": {"450 nm": 33, "550 nm": 46, "633 nm": 56, "650 nm": 60}, "permittivity_at_633_nm": {"ε1": -4.9, "ε2": 6.9}, "dip_in_reflectance": {"wavelength_nm": 440, "reflectance_percent": 32}, "interband_ε2": {"0.5 eV": 41, "0.75 eV": 27, "1 eV": 8.5, "1.25 eV": 3.7, "1.5 eV": 3.6, "2 eV": 6.4, "3 eV": 8.1, "5 eV": 6.6}, "plasmonic_quality_−ε1/ε2_at_633_nm": 0.71, "colour_CIELAB": {"L*": 74, "a*": 2, "b*": 15, "C*": 15}, "sunlight_absorbed_by_an_opaque_piece_percent": 31, "daylight_through_a_10_nm_film_percent": 47, "absorption_of_a_small_sphere_in_water_um2_per_um3": {"400 to 700 nm": 29, "700 to 1350 nm": 4.5}, "mean_interband_ε2_from_800_to_2500_nm": 15}, "ground_state": {"method": "r²SCAN", "program": "dft", "energy_above_hull_meV_per_atom": 109, "magnetic_order": "none"}, "notes_on_the_results": {"notes": ["The mean ε₁ first rises through zero at 2.64 eV, but with an ε₂ of 6.8 that is too damped to count as a plasmon. The lowest zero that is sharp, or has little loss, is the plasmon at 15.73 eV.", "Up to 8 eV, the mean ε₂ of the transitions between bands has local peaks of 11 at 3.5 eV and 7.3 at 6.5 eV. It is already over 1 at 0.3 eV, the lowest energy that is looked at, so no onset is given. A clear window, in which it stays under 1 just above the plasmon, is looked for only where the plasmon lies under 5 eV.", "Between 0.5 and 5 eV, a small sphere of it in water absorbs with its most prominent peak at 2.56 eV, where its cross-section for each volume is 34 μm² per μm³ and ε is −0.74 + 7.0i. By 5 eV that cross-section has risen further, to 67. The sphere's plasmon needs ε₁ near −3.5 and a small ε₂."]}, "run_times": {"this_property": ["r²SCAN single point with independent-particle optics (4 atoms, 10×10×10 k-mesh, 54 bands, k·p interpolation between the k-points): 32 s on 4 vCPUs (Intel Xeon)."]}}